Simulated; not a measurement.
{"formula": "K2NaBP2", "space_group": "C2/m", "property": "Bader charges", "method": {"name": "r²SCAN+rVV10, with Bader's analysis of the density", "program": "our DFT code", "known_error": "In our tests on over 100 crystals, our DFT code's and VASP's mean charges of an element differed by 0.01 e in the median, and by about 0.3 e at most, in perchlorates, where our DFT code's match a calculation with all the electrons."}, "notes": ["A Bader charge is not an oxidation state: in a salt it's usually smaller, and in an alloy it also counts how the atoms share the space.", "Our own script averages the atoms' charges, and gives any maximum of the density on a bond between two like atoms of a non-metal or metalloid to those atoms.", "The remaining notes are on the crystal's structure and ground state.", "The gap in r²SCAN+rVV10 is typically 20 to 30% too narrow, by our tests."], "values": {"mean_charges_e": {"K": 0.79, "Na": 0.81, "B": -1.1, "P": -0.64}, "mean_basin_volumes_Å3": {"K": 23.3, "Na": 10.6, "B": 19.5, "P": 40.8}}, "structure": {"cell": {"a": 12.406, "b": 4.959, "c": 12.019, "beta": 120.44}, "sites": [["K", "4i", 0.3234, 0, 0.4086], ["K", "4i", 0.4844, 0, 0.8227], ["Na", "4i", 0.2022, 0, 0.8669], ["B", "2a", 0, 0, 0], ["B", "2c", 0, 0, 0.5], ["P", "4i", 0.0323, 0, 0.3722], ["P", "4i", 0.1654, 0, 0.0896]], "relaxed_in": "r²SCAN+rVV10", "starting_structure": "a measured one from the Crystallography Open Database"}, "ground_state": {"method": "r²SCAN+rVV10", "program": "our DFT code", "energy_above_hull_meV_per_atom": 0, "magnetic_order": "none"}, "run_times": {"this_property": ["Our DFT code, r²SCAN+rVV10 single point with Bader charges (12 atoms, 144 k-points): 9 s on 16 vCPUs (AMD EPYC)."]}}